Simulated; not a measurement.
{"formula": "KLaTiO4", "space_group": "P4/nmm", "property": "band gap", "method": {"name": "HSE06, without phonons or spin–orbit coupling, but for the values that name the coupling", "program": "dft"}, "notes": ["HSE06's band edges were sought on its k-mesh, at points where the ground state's bands lie at or near their edges, and where its own levels pointed to a narrower gap. So a place that symmetry doesn't fix is usually taken from those bands, and is only rough.", "Coordinates of k are in the reciprocal axes of the conventional cell."], "structure": {"origin_choice": 2, "cell": {"a": 3.834, "c": 13.51}, "sites": [["K", "2c", 0.25, 0.25, 0.0928], ["La", "2c", 0.25, 0.25, 0.3947], ["Ti", "2c", 0.25, 0.25, 0.7592], ["O", "2c", 0.25, 0.25, 0.5688], ["O", "2c", 0.25, 0.25, 0.888], ["O", "4f", 0.75, 0.25, 0.2718]], "relaxed_in": "r²SCAN", "starting_structure": "a measured one from the Crystallography Open Database"}, "values": {"band_gap_eV": 4.12, "gap_type": "indirect", "valence_top_at": "near k = (0.2, 0, 0)", "conduction_bottom_at": "Γ", "least_direct_gap_eV": 4.25, "least_direct_gap_at": "Γ", "band_gap_with_spin_orbit_eV": 4.12}, "measured": ["Measured: band gap 4.09 eV (powder)."], "ground_state": {"method": "r²SCAN", "program": "dft", "energy_above_hull_meV_per_atom": 0, "band_gap_eV": 2.9, "magnetic_order": "none"}, "notes_on_the_results": {"notes": ["Spin–orbit coupling doesn't change the gap in r²SCAN on this structure, and so is taken not to change HSE06's."], "on_the_method": {"known_error": "In our tests on 35 oxides of early transition metals to which it gave over 4 eV, HSE06's gap was always wider than the measured one, mostly an edge of absorption, by 1.0 eV on average."}}, "run_times": {"this_property": ["HSE06 single point with band energies (14 atoms, 50 k-points, bands at 6 k-points): 20 s on 16 vCPUs (AMD EPYC).", "r²SCAN+SOC single point with band energies (14 atoms, 50 k-points, with a search for the band edges over many further k-points): 13 s on 16 vCPUs (AMD EPYC).", "Together these used 8.8 vCPU-minutes.", "Of these, the runs added for a study of the band edges with spin–orbit coupling (methods run: r²SCAN+SOC) used 3.5 vCPU-minutes.", "A calculation may also rest on runs that weren't added for it."]}}